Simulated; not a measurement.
{"property": "capture of carriers at a defect's level", "host": "hexagonal La₂O₃", "formula": "La2O3", "space_group": "P-3m1", "defect": "Si on a site of La", "symbol": "Si_La", "level": "(+1/0)", "series": ["Capture at the levels of Si_La in hexagonal La₂O₃", "Capture at the (+1/0) level of Si_La in hexagonal La₂O₃, alone and with a neighbouring defect", "Capture at the (+1/0) level of defects on a site of La in hexagonal La₂O₃", "Capture at the (+1/0) level of Si on a cation's site, in several hosts"], "method": "Every value is calculated by DFT, and not measured, in our plane-wave PAW DFT code. Each is under its method's name: the screened hybrid HSE06; DD-r²SCAN, which is r²SCAN with a share of 1/ε∞ = 0.225 of unscreened exact exchange; the middle-range hybrid HISS; or plain r²SCAN, whose gap is too narrow. The cell has 120 sites, on r²SCAN's lattice, with one mean-value k-point and smooth cutoffs centred on 510 eV (HSE06 and HISS) and 540 eV (DD-r²SCAN and r²SCAN). Each charge's start came from a search of many sites, shapes and spins in r²SCAN and HSE06, on an earlier build. HSE06 relaxed those starts. To find two states that a downhill path joins, one charge's structure is then given the other charge and relaxed. Each method relaxed both states at those spins, and followed each along the line through the minima, with closed shells kept unpolarised. Lower electronic states were searched for at both minima's structures, and not at the other points. The points take a looser SCF tolerance than the default, which moved a test's energy by under 0.2 meV. Where the carrier leaves its orbital on the defect, the difference of the two curves is extended as a straight line. Levels have Kumagai and Oba's correction (Phys. Rev. B 89, 195205), and count from that method's own band edges. The ions beyond the cell are added, as a second vibration that a point charge displaces, to the relaxation energies, Huang–Rhys factors, light, barriers and cross-sections. Cross-sections follow Alkauskas, Yan and Van de Walle (Phys. Rev. B 90, 075202), on each method's anharmonic curves. All take HSE06's electron–phonon coupling with the bands within 26 meV of the edge, uncorrected for the cell's charge, and a point charge's Sommerfeld factor at HSE06's harmonic mean mass. That analysis is by our own code. There is no spin–orbit coupling, dispersion term, vibrational entropy or narrowing of the gap by vibrations.", "lab_check": {"result": "This kind missed most of the marks that were set before it was compared with measurements. Only its levels passed. The figures are HSE06's, mostly for Si, Ge and GaN, and no gate oxide or silicon nitride was checked.", "levels": "Passed in HSE06 and DD-r²SCAN, and missed in the other two. 55 of 57 were found, and missed by 0.13 eV on average (10% of the gap), and by up to 0.67. DD-r²SCAN's missed by 0.13, HISS's by 0.18 and r²SCAN's by 0.28. Differences within a host missed by 0.14 eV, which is 90% of their mean size, though those over 0.2 eV had the right sign in 93% of pairs. The only three in oxides (Ga₂O₃ and ZnO) were all about 0.4 eV too shallow (34 to 71% of their depth). HSE06's gaps of GaN and AlN are 8% too narrow, and the other hybrids' 5 to 16% too wide. Oxides' gaps may be further off.", "relaxation_energies": "Missed. 20 were too large by 0.17 eV on average (53% of the measured mean), as an offset and not a factor, and the other hybrids' were larger still. In GaN about 0.07 eV of that comes from how the measured ones are defined. Changes within a host were good to 28%, and those over 0.1 eV had the right sign in 96% of pairs. Ten phonon energies were 37% too low, largely as they leave out the ions beyond the cell.", "light": "Missed. All 16 energies were too low, by 0.45 eV on average (17%; DD-r²SCAN's missed by 12% and HISS's by 11%) and by up to 1.3 in ZnO, though changes over 0.2 eV within a host all had the right sign. Ten widths in GaN were within 11% on average, but their order was unreliable.", "cross_sections": "Missed badly. 30 of 44 got a value. The 16 that release under three times their relaxation energy were off by a median factor of 10, and by up to 10⁵. The other 14 were off by a median factor of about 6,000, and by up to 10¹⁰ or more, nearly all too low, as were all 7 at attractive centres.", "barriers": "Missed. The cross-sections' own had a value for only 11, which missed by 0.02 eV on average, or as much as their size. Of the 16 classical barriers on the curves, 8 were under 0.1 eV, and the rest were 0.12 to 2.3 eV. So a high barrier or a small cross-section here doesn't show that the real capture is slow."}, "known_error": "A random sample, of 69 levels of 25 defects, was repeated in HSE06 in a cell about twice as large, at one k-point. In gaps over 2 eV the levels moved by 0.3% of the gap on average, the relaxation energies by 1.5% of their mean and the barriers by 5% of theirs. In narrower gaps those were 1.3%, 7% and 27%, the last mostly in a few cases. Cross-sections typically moved under twofold, but at worst by over 10⁵ (in Ge). By the later, fuller set of those repeats, about one in nine distances between the minima, and one in seven Huang–Rhys factors, moved by 10% or more. Searching 26 crossings in all coordinates changed their barriers by about 20% of their mean, and lowered 5 by over 0.1 eV. In a small cell, VASP's HSE06 repeated 172 sums of the two relaxation energies to 0.3% of their mean in the wider gaps, and to 0.5% in the narrower. In one more it ended in another electronic state, and was 55% higher. A barrier that rests on an extended curve is rough. Searching 61 defects again, with three times the random moves, found a lower state at 7 of their 183 stable charges (4%).", "definitions": "Q is the mass-weighted distance along the straight line from the higher charge's minimum (x = 0) to the lower's (x = 1). A charge's relaxation energy is its energy at the other's structure above its own minimum. Its phonon energy is from the cell's curvature along Q about that minimum, and its Huang–Rhys factor counts the phonons in its relaxation. A barrier on the curves is the least classical energy at which the two states meet, with the carrier at its band's edge. Tunnelling or a crossing off the line can make a real activation energy far lower, and a repulsive centre's field adds to it. Marcus's is (released − λ)²/4λ, for the mean relaxation energy λ, where the two are within twofold. A capture is inverted if it releases more than the final charge's relaxation energy. Light's energies are vertical ones, between the level and that band's edge. They're given where they lie in the gap and both charges keep the carrier on the defect, and don't show that it glows. A width is at half height, for a Gaussian. It takes one vibration along the line for all those in the cell, and so is narrower than they would give wherever soft and stiff ones both take part. A cross-section is for direct capture by many phonons alone, into one final structure, and is the coefficient over √(3kT/m), with the density-of-states mass. It leaves out capture through excited or hydrogen-like states, other vibrations, Auger capture and light, so a real one can be far larger. The carrier is taken to be in its band, though many oxides trap holes by themselves. A host's atom between the sites, with an empty site beside it, has sometimes just swung aside by about 1 Å, with its bonds whole. A small v is a vacancy.", "notes_with_values_in_HSE06_unless_they_name_another_method": ["In this host HSE06 traps a hole with no defect, about 0.29 eV from its band's edge. So a defect binds one only by as much as its level is deeper than that.", "Some of these results are doubtful; see the notes after them."], "band_gap_eV": {"HSE06": 5.24, "DD-r²SCAN": 6.03, "HISS": 5.89, "r²SCAN": 4.23}, "level_above_valence_band_eV": {"HSE06": 4.74, "DD-r²SCAN": 5.23, "HISS": 5.38, "r²SCAN": 3.96}, "distance_between_the_minima_u½Å": {"HSE06": 3.24, "DD-r²SCAN": 3.19, "HISS": 3.17, "r²SCAN": 2.91}, "longest_move_of_an_atom_Å": {"HSE06": 0.17, "DD-r²SCAN": 0.17, "HISS": 0.17, "r²SCAN": 0.16}, "part_of_each_relaxation_energy_from_ions_beyond_the_cell_eV": 0.31, "states": [{"charge": 1, "net_spin_μB": 0, "structure_in_HSE06": "One Si lies 0.94 Å from a 7-fold site of La, with 4 O at 1.64 to 1.68 Å.", "relaxation_energy_eV": {"HSE06": 1.07, "DD-r²SCAN": 1.11, "HISS": 1.13, "r²SCAN": 0.95}, "phonon_energy_meV": {"HSE06": 25, "DD-r²SCAN": 26, "HISS": 26, "r²SCAN": 25}, "Huang_Rhys_factor": {"HSE06": 36.0, "DD-r²SCAN": 36.0, "HISS": 36.0, "r²SCAN": 30.0}}, {"charge": 0, "net_spin_μB": 1, "structure_in_HSE06": "One Si lies 0.94 Å from a 7-fold site of La, with 4 O at 1.64 to 1.68 Å.", "relaxation_is_a_rough_one_from_an_extended_curve_in": "HSE06, DD-r²SCAN, HISS and r²SCAN", "relaxation_energy_eV": {"HSE06": 0.89, "DD-r²SCAN": 0.98, "HISS": 0.95, "r²SCAN": 0.81}, "phonon_energy_meV": {"HSE06": 24, "DD-r²SCAN": 26, "HISS": 26, "r²SCAN": 24}, "Huang_Rhys_factor": {"HSE06": 29.0, "DD-r²SCAN": 31.0, "HISS": 30.0, "r²SCAN": 26.0}}], "electron_capture": {"reaction": "Si_La(+1) + e⁻ → Si_La(0)", "centre": "attractive", "energy_released_eV": {"HSE06": 0.5, "DD-r²SCAN": 0.8, "HISS": 0.51, "r²SCAN": 0.26}, "barrier_rests_on_an_extended_curve_in": "HSE06, DD-r²SCAN, HISS and r²SCAN", "barrier_on_the_curves_eV": {"HSE06": 0.05, "DD-r²SCAN": 0.01, "HISS": 0.06}, "Marcus's_barrier_eV": {"HSE06": 0.06, "DD-r²SCAN": 0.01, "HISS": 0.07, "r²SCAN": 0.11}, "absorbed_light_that_frees_the_carrier_eV": {"HSE06": 1.58, "DD-r²SCAN": 1.92, "HISS": 1.64, "r²SCAN": 1.22}, "doubts_on_the_cross_section": "A value over 4.1e-14 cm² passes what s-wave scattering allows at 300 K, so it only shows that the capture is very fast.", "direct_multiphonon_cross_section_at_300_K_cm²": {"HSE06": 2.1e-14, "DD-r²SCAN": 1.1e-13, "HISS": 1.3e-14, "r²SCAN": 2.4e-15}, "its_range_among_the_hybrids_in_decades": 0.9, "in_HSE06": {"coupling_eV_per_u½Å": 0.029, "coupling_taken_at": "Si_La(0)", "Sommerfeld_factor_at_300_K": 6.4, "coefficient_at_300_K_cm³_per_s": 2.4e-07, "cross_section_cm²": {"150 K": 2.3e-14, "450 K": 1.9e-14}, "its_activation_energy_near_300_K_eV": 0.0}}, "hole_capture": {"reaction": "Si_La(0) + h⁺ → Si_La(+1)", "centre": "neutral", "energy_released_eV": {"HSE06": 4.74, "DD-r²SCAN": 5.23, "HISS": 5.38, "r²SCAN": 3.96}, "barrier_on_the_curves_eV": {"HSE06": "over 2.5", "DD-r²SCAN": "over 2.5", "HISS": "over 2.5", "r²SCAN": "over 2.5"}, "Marcus's_barrier_eV": {"HSE06": "over 2.5", "DD-r²SCAN": "over 2.5", "HISS": "over 2.5", "r²SCAN": "over 2.5"}, "emitted_light_eV": {"HSE06": 3.66, "DD-r²SCAN": 4.12, "HISS": 4.25, "r²SCAN": 3.01}, "its_width_at_0_K_eV": {"HSE06": 0.46, "DD-r²SCAN": 0.47, "HISS": 0.48, "r²SCAN": 0.45}, "doubts_on_the_cross_section": "In HSE06 the capture releases over three times its relaxation energy, where one vibration gives far too little, and other routes usually take over. The coupling along the line is very weak, as it is where symmetry forbids it, so other vibrations, or a band just past the edge, may carry the capture.", "direct_multiphonon_cross_section_at_300_K_cm²": {"HSE06": "under 1e-24", "DD-r²SCAN": "under 1e-24", "HISS": "under 1e-24", "r²SCAN": "under 1e-24"}, "in_HSE06": {"coupling_eV_per_u½Å": 0.0029, "coupling_taken_at": "Si_La(0)", "Sommerfeld_factor_at_300_K": 1.0}}, "agreement_between_methods": {"the_level_lies": {"in the gap's upper half": "HSE06, DD-r²SCAN, HISS and r²SCAN"}, "the_lower_barrier_on_the_curves_is": {"the electron's": "HSE06, DD-r²SCAN, HISS and r²SCAN"}, "the_electron's_capture_is": {"not inverted": "HSE06, DD-r²SCAN, HISS and r²SCAN"}, "the_hole's_capture_is": {"inverted": "HSE06, DD-r²SCAN, HISS and r²SCAN"}, "range_of_λ_among_the_hybrids_as_percent_of_its_mean": 6}, "atoms_in_HSE06": {"orbital_that_takes_the_carrier": "By Löwdin's projections at x = 0.5 and one k-point, which can make like atoms differ, it has 17% on La5 (mostly d), 17% on La4 (mostly d), 15% on La3 (mostly d), 9% on La10 (mostly d), 7% on La8 (mostly d) and 7% on La9 (mostly d), and 33% on the half of the atoms that is furthest from the defect.", "bonds_and_near_distances_that_change_most_Å_from_+1_to_0": ["La3–O7 2.680 → 2.839", "La3–O8 2.680 → 2.839", "La5–O9 2.726 → 2.855", "La4–O10 2.726 → 2.855", "La6–O6 2.433 → 2.330", "O5–La7 2.433 → 2.330"], "columns": "atom | place at x = 0, in Å from the defect's middle | move to x = 1, in Å | moments at x = 0 and 1, in μB", "nearest_atoms": ["Si1 | 0.00 0.00 0.00 | 0.00 0.01 -0.02 | 0.00 0.01", "O1 | 0.00 -1.61 0.33 | 0.00 0.02 0.00 | 0.00 0.01", "O2 | -1.40 0.81 0.32 | 0.00 0.01 -0.02 | 0.00 0.00", "O3 | 1.40 0.81 0.32 | 0.00 0.01 -0.02 | 0.00 0.00", "O4 | 0.00 0.00 -1.68 | 0.00 -0.03 -0.01 | 0.00 0.00", "La1 | -2.01 1.15 -2.34 | 0.00 -0.01 -0.01 | 0.00 0.00", "La2 | 2.01 1.15 -2.34 | 0.00 -0.01 -0.01 | 0.00 0.00", "La3 | 0.00 -2.31 -2.36 | 0.00 -0.09 0.10 | 0.00 0.16", "La4 | 1.97 -3.31 0.95 | -0.06 -0.02 -0.06 | 0.00 0.17", "La5 | -1.97 -3.31 0.95 | 0.06 -0.02 -0.06 | 0.00 0.17", "O5 | 1.88 -3.35 -1.47 | 0.14 0.03 -0.08 | 0.00 0.03", "O6 | -1.88 -3.35 -1.47 | -0.14 0.03 -0.08 | 0.00 0.03", "O7 | -2.00 -1.12 -3.69 | -0.04 0.04 -0.04 | 0.00 0.00", "O8 | 2.00 -1.12 -3.69 | 0.04 0.04 -0.04 | 0.00 0.00", "La6 | -3.94 -2.27 -2.18 | -0.05 0.03 -0.01 | 0.00 0.01", "La7 | 3.94 -2.27 -2.18 | 0.05 0.03 -0.01 | 0.00 0.01", "La8 | 1.97 -5.64 -2.13 | -0.03 0.01 0.03 | 0.00 0.08", "La9 | -1.97 -5.64 -2.13 | 0.03 0.01 0.03 | 0.00 0.08", "O9 | -3.91 -4.52 2.43 | -0.04 -0.03 0.03 | 0.00 0.00", "O10 | 3.91 -4.52 2.43 | 0.04 -0.03 0.03 | 0.00 0.00", "La10 | 0.00 -6.80 0.90 | 0.00 0.05 -0.02 | 0.00 0.08"]}, "curves_in_HSE06": {"columns": "x | Q in u½Å | the cell's energy in eV above its own minimum, of Si_La(+1) | of Si_La(0). Brackets mark a point that the curve leaves out, as one charge's electrons are changing their state there or before it, and a dash one that wasn't obtained.", "points": ["-1.82 | -5.88 | 2.605 | –", "-1.34 | -4.33 | 1.403 | –", "-0.88 | -2.85 | 0.602 | –", "-0.43 | -1.38 | 0.141 | (0.615)", "0.00 | 0.00 | 0.000 | (0.489)", "0.25 | 0.81 | 0.048 | 0.352", "0.50 | 1.62 | 0.192 | 0.172", "0.75 | 2.43 | 0.432 | 0.045", "1.00 | 3.24 | 0.767 | 0.000", "1.44 | 4.67 | 1.595 | 0.153", "1.88 | 6.07 | 2.687 | 0.608", "2.32 | 7.51 | 4.100 | 1.405", "2.78 | 9.01 | 5.886 | 2.603"]}, "host_crystal": {"primitive_cell_Å": ["3.9352 0.0000 0.0000", "-1.9676 3.4080 0.0000", "0.0000 0.0000 6.1270"], "supercell_matrix": [[2, 4, 0], [2, -2, 0], [-1, -2, -2]], "nearest_image_Å": 13.6, "means_over_directions_in_r²SCAN": {"optical_permittivity": 4.45, "static_permittivity": 26.2, "mean_longitudinal_optical_phonon_meV": 64}, "masses_of_one_band_and_valley_in_HSE06": {"electron": {"density_of_states": 1.0, "harmonic_mean": 1.0}, "hole": {"density_of_states": 2.3, "harmonic_mean": 1.9}}}, "notes_on_the_results": {"notes_with_values_in_HSE06_unless_they_name_another_method": ["Si_La(0) is never the lowest charge (a negative U), by at least 0.10 eV: +1 and -1 are equal at 4.63 eV from the valence band's edge.", "In HSE06, DD-r²SCAN, HISS and r²SCAN part of the carrier's orbital lies far from the defect's middle, so its values may depend on the cell's size."]}, "run_times": ["HSE06 relaxation and search for lower electronic states in our DFT code, 3 runs (120 atoms): 22 to 37 s each on one H100.", "HSE06 in our DFT code: both charges' relaxations, the points of both curves, and the searches for lower electronic states (120 atoms): 147 s on one H100.", "HSE06 relaxation of the perfect supercell, and band edges in the primitive cell, in our DFT code (120 atoms): 19 s on one H200.", "HSE06 electron–phonon couplings with the band edges in our DFT code (120 atoms): 138 s on one H100.", "DD-r²SCAN in our DFT code: both charges' relaxations, the points of both curves, and the searches for lower electronic states (120 atoms): 222 s on one H100.", "DD-r²SCAN relaxation of the perfect supercell, and band edges in the primitive cell, in our DFT code (120 atoms): 19 s on one H200.", "HISS in our DFT code: both charges' relaxations, the points of both curves, and the searches for lower electronic states (120 atoms): 204 s on one H100.", "HISS relaxation of the perfect supercell, and band edges in the primitive cell, in our DFT code (120 atoms): 31 s on one H200.", "r²SCAN in our DFT code: both charges' relaxations, the points of both curves, and the searches for lower electronic states (120 atoms): 860 s on 32 vCPUs (AMD EPYC 9755).", "r²SCAN relaxation of the perfect supercell, and band edges in the primitive cell, in our DFT code (120 atoms): 18 s on 32 vCPUs (AMD EPYC)."]}